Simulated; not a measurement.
{"formula": "TeS2O8", "space_group": "C2/m", "property": "lattice thermal conductivity", "of": {"temperature_K": 300}, "method": {"name": "harmonic phonons by finite displacements in r²SCAN+rVV10", "program": "Our DFT code for the forces and phonopy 4.13 for the interpolation, with our own scripts for the force constants and sums", "known_error": "In our tests of r²SCAN, 11 of 136 crystals with a measured structure had an imaginary mode, and in 7 crystals whose lowest mode was at 20i to 73i cm⁻¹, VASP's lay within 9 cm⁻¹ of it."}, "notes": ["Wavevectors q are in the reciprocal axes of the conventional cell.", "The values leave out spin–orbit coupling.", "The remaining notes are on the crystal's structure and ground state.", "The gap in r²SCAN+rVV10 is typically 20 to 30% too narrow, by our tests."], "caution": "Some of these results are doubtful; see the notes after them.", "values": {"conductivity_W_per_m_K": null}, "structure": {"cell": {"a": 9.919, "b": 6.118, "c": 4.952, "beta": 103.39}, "sites": [["Te", "2a", 0, 0, 0], ["S", "4i", 0.2023, 0, 0.6743], ["O", "4i", 0.1683, 0, 0.3615], ["O", "4i", 0.349, 0, 0.7748], ["O", "8j", 0.1292, 0.1923, 0.7712]], "relaxed_in": "r²SCAN+rVV10", "starting_structure": "a calculated one from the Alexandria database"}, "ground_state": {"method": "r²SCAN+rVV10", "program": "our DFT code", "energy_above_hull_meV_per_atom": 100, "magnetic_order": "none"}, "notes_on_the_results": {"notes": ["No conductivity was calculated, since the Boltzmann equation needs every phonon to be real.", "There are imaginary modes at 6 of the 6 wavevectors that were calculated. The lowest calculated mode is 150i cm⁻¹ at the zone-boundary point q = (1, 0, 0). It has 84% of its kinetic energy on O and 16% on Te. O moves furthest. So the crystal would distort at 0 K, unless zero-point motion prevents it. Heat can make such a structure stable, which harmonic phonons can't show."]}, "run_times": {"this_property": ["Our DFT code, r²SCAN+rVV10 single point (11 atoms, 192 k-points): 23 s on 4 vCPUs (AMD EPYC).", "Our DFT code, r²SCAN+rVV10 single point, 91 runs: from 7 s (11 atoms, 192 k-points) to 40 s (22 atoms, 96 k-points) on 16 vCPUs, summing to 22 min.", "Our DFT code, r²SCAN DFPT permittivity and Born charges with their ground state (11 atoms, 105 k-points, further k-points of its own for the field's response): 12 s on 16 vCPUs (AMD EPYC).", "phonopy, phonon spectrum and thermal properties from given force constants (11 atoms): 3 s on 4 vCPUs (AMD EPYC).", "phonopy, phonon density of states from given force constants (11 atoms): 2 s on 4 vCPUs (AMD EPYC).", "Together these used 6.1 vCPU-hours."]}}